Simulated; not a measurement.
{"formula": "CaAl2Si3O10·2H2O", "space_group": "Cc", "property": "band gap under pressure", "method": {"name": "r²SCAN, from cells of slightly less and more volume with the shape and atoms relaxed, at 0 K", "program": "dft", "known_error": "In our tests of r²SCAN on nine mostly stiff crystals without moments, the gap's dE/d ln V was on average 1.0 eV from the measured one and its dE/dP 7 meV per GPa, though a soft crystal's error per GPa can be many times that."}, "notes": ["The remaining notes are on the crystal's structure and ground state.", "The gap in r²SCAN is typically 20 to 30% too narrow, by our tests."], "values": {"gap_slope_with_pressure_meV_per_GPa": 98.4, "gap_slope_with_log_volume_eV": -5.29, "least_direct_gap_slope_with_log_volume_eV": -5.3, "hydrostatic_bulk_modulus_GPa": 53.7}, "structure": {"cell": {"a": 6.521, "b": 18.126, "c": 9.957, "beta": 109.11}, "sites": [["Ca", "4a", -0.0035, 0.1448, -0.0006], ["Al", "4a", 0.0667, 0.3398, 0.13], ["Al", "4a", 0.3847, 0.0834, 0.2643], ["H", "4a", 0.0082, 0.1358, 0.7163], ["H", "4a", 0.1192, 0.4559, 0.4871], ["H", "4a", 0.1972, 0.4135, 0.6331], ["H", "4a", 0.2447, 0.1092, 0.7923], ["Si", "4a", 0.1942, 0.2217, 0.367], ["Si", "4a", 0.267, 0.0294, 0.5211], ["Si", "4a", 0.3539, 0.3736, 0.9303], ["O", "4a", 0.0165, 0.0562, 0.4518], ["O", "4a", 0.1213, 0.1319, 0.81], ["O", "4a", 0.1497, 0.389, 0.789], ["O", "4a", 0.1813, 0.3038, 0.3013], ["O", "4a", 0.215, 0.161, 0.2516], ["O", "4a", 0.2307, 0.4228, 0.5452], ["O", "4a", 0.2639, 0.0512, 0.091], ["O", "4a", 0.2805, 0.3633, 0.0689], ["O", "4a", 0.3787, 0.023, 0.3983], ["O", "4a", 0.4013, 0.087, 0.6416], ["O", "4a", 0.4098, 0.2265, 0.5087], ["O", "4a", 0.4818, 0.2991, 0.91]], "relaxed_in": "r²SCAN", "starting_structure": "a calculated one from the Materials Project"}, "ground_state": {"method": "r²SCAN", "program": "dft", "energy_above_hull_meV_per_atom": 21, "band_gap_eV": 5.64, "magnetic_order": "none"}, "notes_on_the_results": {"notes": ["With 2% less and more volume (steps of 0.02 in ln V), and the shape and atoms relaxed, the pressure changes by +1.12 and −1.03 GPa, which is a bulk modulus of 53.7 GPa. Each 1% of volume changes a by 0.24%, b by 0.39% and c by 0.44%, and the angles too.", "The r²SCAN gap changes by +105 meV when squeezed and by −107 meV when stretched, so dE/d ln V is −5.29 eV and dE/dP is 98.4 meV per GPa.", "The gap stays direct, so the least direct gap has nearly the same slope."]}, "run_times": {"this_property": ["r²SCAN relaxation in a fixed cell, 7 runs (44 atoms, 80 k-points): from 36 s (2 steps) to 93 s (7 steps) on 16 vCPUs (AMD EPYC), summing to 7.5 min.", "r²SCAN single point with band energies, 3 runs (44 atoms, 20 k-points, bands at 52 k-points): 31 to 51 s each on 16 vCPUs (AMD EPYC), summing to 1.9 min.", "Together these used 2.5 vCPU-hours."]}}